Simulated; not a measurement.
{"fragment": "NO", "formula": "NO", "face": "ScSi(010)", "about": "Part of a network of reactions for the thermal atomic layer deposition of ScSi on itself. The slab was cut from the crystal at rev-vdW-DF2's lattice (a = 3.975, b = 9.870, c = 3.658 Å), and is 7.6 Å thick, with its lowest 50% of atoms held and Sc and Si outermost. In rev-vdW-DF2 it had the lowest surface energy of 26 endings of 9 low-index faces that aren't polar, each in its smallest cell, at chemical potentials midway between those of the film's equilibria with its two neighbouring solids. In rev-vdW-DF2's tests of this slab with Cl, CO and an adatom, a finer k-mesh than the energies' moved an energy of adsorption by up to 0.01 eV (0.6%), a wider cell (where the site was the same) by 0.007 eV (0.3%), and more held layers by 0.02 eV (1.1%), where the percentages are of those energies' mean size. Its low work function can bring the program's warning of density in the vacuum, but 7.5 Å more vacuum moved the energies of HN(CH₃)₂, CH₃ and Br by at most 0.001 eV (0.1% of their binding).", "method": "Plane-wave PAW DFT. rev-vdW-DF2 made the structures and vibrations, from starts that learned potentials proposed, and r²SCAN+rVV10, optB88-vdW and RPBE are single points on those structures. optB88-vdW is close kin to rev-vdW-DF2, so their agreement shows little, and RPBE has no dispersion, so it binds large fragments too weakly. A star marks what is adsorbed. Each fragment is alone in its cell on a clean face, where a film that grows is crowded and rough. Energies are electronic, with no zero-point energy unless they say so. The slab is Sc32Si32, with its lowest 32 atoms held, in a cell of 1.16 nm² by 22.5 Å, with a dipole correction. Its k-mesh is 2×2 shifted for structures and 3×3 for energies, which are extrapolated from a Gaussian smearing of 0.2 eV. Each energy had a search for lower electronic states. rev-vdW-DF2's also tested for a magnet, and the other methods have spin only where it found one. Free molecules and solids were relaxed in rev-vdW-DF2 too, in cells and meshes of their own, and each method has one cutoff for them and the slab. Atoms count as bonded within 1.22 times the sum of their covalent radii plus 0.1 Å, and hollows of different stacking aren't told apart. Wavenumbers are with the slab held still, so by the reduced mass the stretch of a bond to one of its atoms is too low, by up to about half where that atom is much the lighter.", "search": "The learned potential PET-MAD relaxed 40 starts, which were made by docking it at random sites. It then tried 16 changes to the lowest. Another learned potential relaxed 48 more starts. DFT relaxed 5 of the proposed structures.", "known_errors": ["Against 9 binding energies of H, O and small molecules on Ru, Rh and Ir, derived from measurements, the mean absolute error was 0.33 eV (29% of the mean size) in rev-vdW-DF2, 0.49 (43%) in r²SCAN+rVV10, 0.33 (29%) in optB88-vdW and 0.29 (25%) in RPBE. In rev-vdW-DF2, all of them were too strong. RPBE's error is mostly that of NH₃ and two alkanes, which it binds too weakly or not at all. In rev-vdW-DF2, 7 differences between them of over 0.2 eV (0.61 on average) were 25% off, and 100% had the right sign. So rev-vdW-DF2 missed our pass mark (0.2 eV and 25%, with differences under 50% off and 85% right in sign). Trends between faces are barely tested. No measured case had a halogen, a precursor or a large ligand, or was on Mo or a compound.", "A random 75 early fragments were searched again, about three times as hard and from another seed. In rev-vdW-DF2 that found a state over 0.1 eV lower (3% of a mean formation energy) in 6 of them, by at most 0.8 eV. The larger ones among them had had about 50 to 65 starts on PET-MAD, where later ones have 112."], "first_starts_that_became_something_else_on_PET-MAD": {"N* + O*": 4}, "adsorption_energy_eV": {"reaction": "NO(g) → NO*", "unpaired_electrons_in_the_gas": 1, "rev-vdW-DF2": -3.46, "r²SCAN+rVV10": -3.49, "optB88-vdW": -3.59, "RPBE": -2.65, "range": "0.94 eV, 29% of their mean size (0.13 eV without RPBE)", "signs": "agree"}, "formation_energy_eV": {"reaction": "NH3(g) + H2O(g) → NO* + 2.5 H2(g)", "rev-vdW-DF2": 0.75, "r²SCAN+rVV10": 0.97, "optB88-vdW": 0.51, "RPBE": 1.44, "range": "0.93 eV, 101% of their mean size (0.46 eV without RPBE)", "signs": "agree"}, "desorption": {"about": "Whole, by detailed balance with an ideal gas, assuming that every collision sticks with no barrier, on 15 sites a nm². It may react sooner. The adsorbate's atoms vibrate harmonically on a rigid slab, with imaginary modes and those under 50 cm⁻¹ raised to that, which understates the entropy of what is loosely bound.", "°C": [200, 300, 400], "rev-vdW-DF2_zero_point_change_on_adsorbing_eV": 0.01, "free_energy_of_adsorption_at_10_Pa_eV": {"rev-vdW-DF2": [-2.27, -2.03, -1.78], "r²SCAN+rVV10": [-2.3, -2.05, -1.81], "optB88-vdW": [-2.4, -2.15, -1.9], "RPBE": [-1.46, -1.22, -0.97]}, "log10_rate_constant_per_s": {"rev-vdW-DF2": [-20.0, -13.7, -9.2], "r²SCAN+rVV10": [-20.3, -13.9, -9.4], "optB88-vdW": [-21.4, -14.8, -10.2], "RPBE": [-11.4, -6.6, -3.2], "range": [10.0, 8.2, 7.0], "range_without_RPBE": [1.4, 1.1, 1.0]}}, "in_rev-vdW-DF2": {"bonded": "N to 2 Sc and 1 Si; O to 2 Sc", "bonds_to_the_slab_Å": {"N1–Si(s)": [1.78], "N1–Sc(s)": [2.38, 2.38], "O2–Sc(s)": [2.15, 2.16]}, "own_bonds_Å": {"N1–O2": 1.58}, "bader_charge_e": -2.16, "bader_charges_e": {"N1": -1.29, "O2": -0.87}, "work_function_eV": {"clean": 2.93, "with_it": 3.21}, "d_band_centre_of_the_bonded_atoms_when_clean_eV": 1.38, "largest_move_of_a_slab_atom_Å": 0.56, "wavenumbers_cm-1": "183 214 296 329 431 573", "poses_and_their_eV_above_it_on_the_structures_mesh": [["N to 2 Sc and 1 Si; O to 2 Sc", 0.0], ["N to 2 Sc; O to 1 Sc", 0.14], ["N to 2 Sc; O to 1 Sc", 0.39]], "structure_Å": "N1 0.00 0.00 0.79; O2 1.08 -0.99 1.40; Si(s) 0.22 -0.20 -0.97; Sc(s) 0.06 2.27 0.07; Sc(s) -2.26 -0.25 0.07; Sc(s) 0.52 -2.66 0.15; Sc(s) 2.69 -0.29 0.15"}, "run_times": ["a search for a fragment's poses with the learned potential PET-MAD (66 atoms): 140 s on 16 vCPUs (AMD EPYC).", "relaxations with a learned potential, and not DFT (66 atoms): 9 s on one shared H100.", "rev-vdW-DF2 relaxation of a slab, 6 runs (64 to 66 atoms): 38 to 82 s each on 16 vCPUs (AMD EPYC, Intel Xeon).", "rev-vdW-DF2 single point on a slab, with a search for lower electronic states, 3 runs (64 to 66 atoms): 38 to 416 s each on 16 vCPUs (AMD EPYC, Intel Xeon).", "r²SCAN+rVV10 single point on a slab, with a search for lower electronic states, 2 runs (64 to 66 atoms): 244 to 267 s each on 16 vCPUs (Intel Xeon).", "optB88-vdW single point on a slab, with a search for lower electronic states, 2 runs (64 to 66 atoms): 47 to 58 s each on 16 vCPUs (AMD EPYC).", "RPBE single point on a slab, with a search for lower electronic states, 2 runs (64 to 66 atoms): 39 to 60 s each on 16 vCPUs (AMD EPYC, Intel Xeon).", "rev-vdW-DF2 force constants of an adsorbate by finite differences in the DFT code (66 atoms): 139 s on 16 vCPUs (AMD EPYC)."]}